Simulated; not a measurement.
{"formula": "BaMnO3", "space_group": "R-3m", "property": "electric field gradients and quadrupole couplings", "method": {"name": "r²SCAN+U (U = 1.7 eV on Mn)", "program": "dft", "known_error": "In our tests on 74 crystals, none a known magnet or with a U, 83 quadrupole couplings lay typically 10% from the measured ones, but small ones can be far off, and in four salts with nearly degenerate d orbitals Fe's Mössbauer splittings were mostly 1.6 to 3 times too large."}, "notes": ["The gradients are for atoms at rest. Vzz is the tensor's principal value of largest size. A coupling is the size of eQVzz/h, for the isotope's tabulated quadrupole moment Q (Stone, IAEA, INDC(NDS)-0833, 2021). A site's number counts its element's sites in the structure's order.", "The gradients are those of the magnetic state, whose order, uneven filling of the orbitals or slight distortion can give a site a gradient or an asymmetry that the structure's symmetry forbids. Where it makes a site's atoms differ, the largest is given. An NQR line leaves out the hyperfine field of that order, which would split it.", "The remaining notes are on the crystal's structure and ground state.", "In our tests on oxides, the gap in r²SCAN with a U missed measured ones by 0.5 eV on average, and was about as often too wide as too narrow.", "r²SCAN+U can choose the wrong magnetic order, or give one to a crystal that really has none."], "structure": {"cell": {"a": 5.673, "c": 20.962}, "sites": [["Ba", "3a", 0, 0, 0], ["Ba", "6c", 0, 0, 0.2193], ["Mn", "3b", 0, 0, 0.5], ["Mn", "6c", 0, 0, 0.3813], ["O", "9e", 0.5, 0, 0], ["O", "18h", 0.1469, 0.8531, 0.5585]], "relaxed_in": "r²SCAN+U (U = 1.7 eV on Mn)", "starting_structure": "a calculated one from the Materials Project"}, "values": {"sites": {"Ba1": {"Vzz_1e21_V_per_m2": 8.53, "asymmetry": 0.0, "isotope": "137Ba", "quadrupole_coupling_size_MHz": 48.7, "highest_NQR_line_MHz": 24.3}, "Ba2": {"Vzz_1e21_V_per_m2": 6.18, "asymmetry": 0.0, "isotope": "137Ba", "quadrupole_coupling_size_MHz": 35.3, "highest_NQR_line_MHz": 17.6}, "Mn1": {"Vzz_1e21_V_per_m2": -2.14, "asymmetry": 0.0, "Vzz_axis": "along c", "isotope": "55Mn", "quadrupole_coupling_size_MHz": 17.1, "highest_NQR_line_MHz": 5.12}, "Mn2": {"Vzz_1e21_V_per_m2": -0.36, "asymmetry": 0.0, "Vzz_axis": "along c", "isotope": "55Mn", "quadrupole_coupling_size_MHz": 2.87, "highest_NQR_line_MHz": 0.86}, "O1": {"Vzz_1e21_V_per_m2": 10.2, "asymmetry": 0.02, "isotope": "17O", "quadrupole_coupling_size_MHz": 6.32, "highest_NQR_line_MHz": 1.9}, "O2": {"Vzz_1e21_V_per_m2": -8.15, "asymmetry": 0.34, "isotope": "17O", "quadrupole_coupling_size_MHz": 5.04, "highest_NQR_line_MHz": 1.48}}}, "ground_state": {"method": "r²SCAN+U", "program": "dft", "energy_above_hull_meV_per_atom": 0, "magnetic_order": "antiferromagnetic"}, "notes_on_the_results": {"notes": ["By Löwdin's projections, Mn1's d orbitals hold 5.06 electrons, and dxy + dx²−y² − (dxz + dyz)/2 − dz² is +0.01, with z along the axis of Vzz; Mn2's d orbitals hold 5.02 electrons, and dxy + dx²−y² − (dxz + dyz)/2 − dz² is −0.02, with z along the axis of Vzz. These counts move charge from anions to cations, so they compare only between sites with like neighbours, and to about 0.03 electron. A positive imbalance makes Vzz more positive, but uneven p orbitals, which aren't counted, often outweigh it."]}, "run_times": {"this_property": ["r²SCAN+U single point with electric field gradients (30 atoms, 98 k-points, spin-polarised): 24 s on 16 vCPUs (AMD EPYC).", "r²SCAN+U single point (30 atoms, 98 k-points, spin-polarised): 27 s on 16 vCPUs (AMD EPYC).", "Together these used 14 vCPU-minutes."]}}